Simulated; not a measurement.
{"formula": "Y3ScC2S2", "space_group": "P3m1", "property": "spin–orbit splittings at the band edges", "method": {"name": "r²SCAN with spin–orbit coupling", "program": "dft", "known_error": "In our tests on 11 semiconductors with no atom heavier than tellurium, r²SCAN's split-off energies were typically 5% under the measured ones (in Carrier and Wei, arXiv:cond-mat/0403409), while its gaps are usually too narrow, and its spin splittings have had only one test against measurement (Sakano et al., arXiv:1205.3005)."}, "notes": ["The bands, and so the gap, were made self-consistent with spin–orbit coupling, with no atom moved."], "caution": "The crystal's structure or ground state is in some doubt; see the notes after the results.", "values": {"r²SCAN_gap_without_the_coupling_eV": 0.26, "r²SCAN_gap_with_the_coupling_eV": 0.25, "valence_top_at": "Γ", "conduction_bottom_at": "M", "valence_spin_splitting_meV": 0, "valence_spin_splitting_coefficient_α_eV_Å": "under 0.05", "conduction_spin_splitting_meV": 0, "conduction_spin_splitting_coefficient_α_eV_Å": "under 0.05"}, "structure": {"cell": {"a": 3.648, "c": 12.659}, "sites": [["Y", "1a", 0, 0, 0], ["Y", "1a", 0, 0, 0.2998], ["Y", "1b", "1/3", "2/3", 0.5133], ["Sc", "1b", "1/3", "2/3", 0.7992], ["C", "1c", "2/3", "1/3", 0.4068], ["C", "1c", "2/3", "1/3", 0.8945], ["S", "1a", 0, 0, 0.6643], ["S", "1b", "1/3", "2/3", 0.1502]], "relaxed_in": "r²SCAN", "starting_structure": "a calculated one from the Open Quantum Materials Database"}, "ground_state": {"method": "r²SCAN", "program": "dft", "energy_above_hull_meV_per_atom": 49, "magnetic_order": "none"}, "notes_on_the_results": {"notes": ["Without the coupling, neither edge is a threefold level that lies clear of the other bands, so no split-off energy is given.", "Spins at the valence edge: the band's two branches lie within 1 meV of each other. Near Γ they have no splitting that is linear in k, or one with a coefficient under 0.05 eV Å.", "Spins at the conduction edge: the band's two branches lie within 1 meV of each other. Near M they have no splitting that is linear in k, or one with a coefficient under 0.05 eV Å. The fit gives about 0.035, which is too small to be resolved here.", "The remaining notes are on the crystal's structure and ground state.", "In r²SCAN, a gap as narrow as this crystal's is often half the real one, or less."]}, "run_times": {"this_property": ["r²SCAN+SOC single point with band energies (8 atoms, 144 k-points, with a search for the band edges over many further k-points): 17 s on 16 vCPUs (AMD EPYC)."]}}